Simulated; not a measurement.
{"formula": "Al2VO5", "space_group": "Cmcm", "property": "magnetic ordering temperature, exchange couplings and magnons", "method": {"name": "r²SCAN+U (U = 1 eV on V) fit to collinear orders' energies, with a classical Monte Carlo", "program": "The DFT code and UppASD 6.0.2", "known_error": "On oxides and fluorides with a U it was mostly too low, and came within a quarter of the measured ordering temperature for 7 of 9 in our first test but only 1 of 11 in a second, where it gave 0.1 to 2 times the measured one, and it was far too high for a ferromagnetic iodide."}, "notes": ["These values belong to the calculated collinear order, which may well not be the real one, and another order would have others.", "The couplings are from the energies of collinear orders, with the relaxed crystal held. 15 runs were made, in cells of up to 32 atoms. The k-meshes have 189 to 384 points.", "The Curie–Weiss temperature is much rougher than an ordering temperature, and can have the wrong sign where couplings compete.", "A coupling's neighbours are the number of such pairs that an atom of its first site has, on average.", "With the same couplings, quantum spins S would have mean-field and Curie–Weiss temperatures (S + 1)/S times as large as these classical ones.", "With a U the couplings and magnons may still be too strong. Classical spins order too low, which can hide that in the temperature.", "The remaining notes are on the crystal's structure and ground state.", "r²SCAN+U can choose the wrong magnetic order, or give one to a crystal that really has none.", "A U can give moments to a compound with one d electron that really has none, as it does the metal SrVO₃, and VO₂, whose ions really pair."], "caution": "The crystal's structure or ground state is in some doubt; see the notes after the results.", "structure": {"cell": {"a": 3.546, "b": 9.329, "c": 9.71}, "sites": [["Al", "8f", 0, 0.1411, 0.0552], ["V", "4c", 0, 0.8209, 0.25], ["O", "4c", 0, 0.2468, 0.25], ["O", "8f", 0, 0.0451, 0.6158], ["O", "8f", 0, 0.3122, 0.569]], "relaxed_in": "r²SCAN+U (U = 1 eV on V)", "starting_structure": "a calculated one from the Alexandria database"}, "values": {"curie_temperature_K": 12, "mean_field_temperature_K": 26, "curie_weiss_temperature_K": 26, "model_keeps_the_order": true, "magnon_bandwidth_meV": 27, "spin_wave_stiffness_meV_Å2": 21, "exchange_stiffness_pJ_per_m": 0.1, "mean_spins_with_what_they_induce_μB": {"V": 1.0}, "chief_couplings": [{"pair": "V–V", "distance_Å": 3.55, "neighbours": 2, "J_meV": 2.93}, {"pair": "V–V", "distance_Å": 4.99, "neighbours": 4, "J_meV": 0.09}, {"pair": "V–V", "distance_Å": 5.34, "neighbours": 4, "J_meV": 0.01}, {"pair": "V–V", "distance_Å": 5.89, "neighbours": 2, "J_meV": 0.31}, {"pair": "V–V", "distance_Å": 6.88, "neighbours": 4, "J_meV": -0.02}]}, "ground_state": {"method": "r²SCAN+U", "program": "dft", "energy_above_hull_meV_per_atom": 39, "magnetic_order": "ferromagnetic", "kind_of_order_is_decided_in_this_method": false}, "notes_on_the_results": {"notes": ["They are fitted to E = −Σ J e·e over pairs of unit vectors, so a positive J favours parallel spins. There are 6 couplings, out to 6.9 Å, which take in those of longer bonds. The fit misses the energies by 0.00 meV per spin, where those energies span 6.7 meV per spin. Its orbitals' filling has less symmetry than its atoms, so pairs that only the atoms' symmetry relates have couplings of their own, and the spins' order is given its best orientation to the orbitals. The model keeps that filling at every temperature.", "All of one atom's couplings add up to: V +6.81 meV.", "In the model this order is stable against every small turn, so no spiral, canting or other order lies lower.", "The magnons are from linear spin-wave theory without anisotropy. Their stiffness is the geometric mean of three principal values that run from 8.6 to 74 meV Å².", "The remaining notes are on the crystal's structure and ground state.", "The magnetic order is undecided, since the lowest states are too close to rank with confidence.", "The gap depends on the order: in r²SCAN+U and on the same k-points, another state, with opposed spins and no net moment, has a gap that is 0.11 eV wider."]}, "run_times": {"this_property": ["r²SCAN+U single point, 15 runs (spin-polarised): from 76 s (32 atoms, 192 k-points) to 4.8 min (32 atoms, 216 k-points) on 16 vCPUs (Intel Xeon), summing to 39 min.", "UppASD, classical Heisenberg Monte Carlo temperature scan with the model's ground state and spin waves (2 spins and 16 couplings per cell, supercells of some thousands of spins): 25 s on 16 vCPUs (AMD EPYC).", "Together these used 11 vCPU-hours."]}}